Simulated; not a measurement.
{"formula": "Ca2As2O7", "space_group": "C2/m", "property": "surface energy and band edges", "of": {"face": "(0 0 1)", "termination": "half a plane of Ca, with 2 O at 1.08 Å beneath it as cut"}, "method": {"name": "r²SCAN on a slab, with HSE06 for the band edges that are marked so", "program": "dft", "known_error": "In our tests on ten faces, ionisation energies were on average 0.4 eV off in HSE06 and 0.8 in r²SCAN, and up to 1.1 and 1.7 too low (MgO), and seven faces' affinities 0.3 and 0.4 eV off on average, and up to 0.9 and 1.2; the surface energy is untested."}, "notes": ["The band edges are the crystal's own, and leave out the face's states in the gap.", "The cut leaves half of one plane on each side, and a face that ends in a whole plane can have very different values.", "The cut breaks 18.2 Ca–O (2.32 to 2.39 Å) bonds per nm², for the two new faces together.", "The slab is bare and stoichiometric. A learned potential (PET-OMat) chose its cut and starting positions, from which r²SCAN relaxed it, with its middle held. A reconstruction may have been missed.", "The remaining notes are on the crystal's structure and ground state.", "A real form can lie above another if it is made at high pressure or temperature. DFT can also misrank two forms, as r²SCAN puts rutile above anatase, and hcp Co above bcc.", "The gap in r²SCAN is typically 20 to 30% too narrow, by our tests."], "caution": "Some of these results are doubtful; see the notes after them.", "values": {"surface_energy_J_per_m2": 0.74, "ionisation_energy_eV": 7.83, "electron_affinity_eV": 3.36, "ionisation_energy_hse06_eV": 8.72, "electron_affinity_hse06_eV": 3.01, "gap_at_face_eV": 3.82, "filled_surface_states_above_valence_top_eV": 0.64, "tensile_surface_stress_averaged_over_directions_N_per_m": -0.2, "outer_atoms_move_out_from_slab_middle_A": {"Ca": -1.36}}, "structure": {"cell": {"a": 7.064, "b": 9.321, "c": 4.909, "beta": 101.5}, "sites": [["Ca", "4g", 0, 0.3067, 0], ["As", "4i", 0.226, 0, 0.4092], ["O", "2c", 0, 0, 0.5], ["O", "4i", 0.381, 0, 0.7135], ["O", "8j", 0.2341, 0.1494, 0.2237]], "relaxed_in": "r²SCAN", "starting_structure": "a calculated one from the Materials Project", "slab": {"atoms": 110, "thickness_A": 24.1, "surface_cell": {"a": 7.06, "b": 9.32, "gamma": 90.0}}}, "ground_state": {"method": "r²SCAN", "program": "dft", "energy_above_hull_meV_per_atom": 9, "magnetic_order": "none"}, "notes_on_the_results": {"notes": ["Relaxing forms new As–O bonds of 1.77 Å.", "It moves Ca atoms by up to 1.5 Å, so the values are of a face that has rearranged, and may no longer end as it was cut.", "Relaxed in a learned potential, the crystal itself gains a little by distorting, which may have lowered this surface energy by up to 0.03 J/m².", "The remaining notes are on the crystal's structure and ground state.", "The crystal lies 9 meV per atom above another structure of this formula, one built by analogy with a form of Ca₂V₂O₇, in space group P-1."]}, "run_times": {"this_property": ["The learned potential PET-OMat, first guess at the structure, which DFT may not use (11 atoms): 9 s on 4 vCPUs (Intel Xeon).", "The learned potential PET-OMat, screening and relaxations of candidate slabs, 3 runs (at most 128 atoms): from 1.7 min (1 face) to 19 min (14 faces) on 16 vCPUs (AMD EPYC), summing to 23 min.", "r²SCAN relaxation in a fixed cell, 2 runs (cell with vacuum): 9 s (22 atoms, 12 k-points, 5 steps) and 31 s (66 atoms, 6 k-points, 6 steps) on 16 vCPUs.", "r²SCAN relaxation in a fixed cell (33 atoms, 12 k-points, cell with vacuum, 7 steps): 39 s on 4 vCPUs (AMD EPYC 9R45).", "r²SCAN single point, 3 runs: from 7 s (11 atoms, 100 k-points) to 33 s (22 atoms, 20 k-points, cell with vacuum) on 4 vCPUs, summing to 47 s.", "r²SCAN single point, 2 runs (cell with vacuum): 11 s (33 atoms, 20 k-points) and 17 s (66 atoms, 9 k-points) on 16 vCPUs.", "r²SCAN single point with band energies, 3 runs (cell with vacuum): from 37 s (33 atoms, 20 k-points, bands at 38 k-points) to 1.9 min (110 atoms, 9 k-points, bands at 14 k-points) on 16 vCPUs (AMD EPYC), summing to 3.2 min.", "r²SCAN single point with band energies (11 atoms, 36 k-points, bands at 1 k-point): 9 s on 4 vCPUs (AMD EPYC).", "HSE06 single point (11 atoms, 36 k-points): 6 s on 16 vCPUs (AMD EPYC).", "r²SCAN single point, 4 runs: from 8 s (11 atoms, 90 k-points) to 28 s (33 atoms, 15 k-points, cell with vacuum) on 4 vCPUs (AMD EPYC), summing to 72 s.", "r²SCAN single point, 3 runs (cell with vacuum): from 21 s (66 atoms, 4 k-points) to 41 s (110 atoms, 9 k-points) on 16 vCPUs (AMD EPYC), summing to 83 s.", "HSE06 single point, 3 runs (cell with vacuum): from 24 s (33 atoms, 6 k-points) to 67 s (66 atoms, 4 k-points) on 16 vCPUs (AMD EPYC), summing to 2.0 min.", "r²SCAN relaxation in a fixed cell, 3 runs (cell with vacuum): from 15 s (33 atoms, 12 k-points, 6 steps) to 81 s (110 atoms, 6 k-points, 7 steps) on 16 vCPUs (AMD EPYC), summing to 2.0 min.", "r²SCAN single point with band energies (11 atoms, 54 k-points, bands at 1 k-point): 4 s on 4 vCPUs (Intel Xeon 6975P-C).", "Together these used 8.8 vCPU-hours.", "These runs were for 3 cuts of its faces together."]}}